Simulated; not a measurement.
{"formula": "TiAs2O7", "space_group": "C2/c", "property": "refractive index and optical absorption", "method": {"name": "r²SCAN by independent particles, moved to HSE06's gap, without excitons, local fields, phonons or spin–orbit coupling", "program": "dft", "known_error": "In our tests on 54 crystals with direct gaps over 1.2 eV, it missed the refractive index measured below the gap by 3% on average, while Abbe numbers were about a quarter too high, and absorption near the edge was often only half the measured."}, "notes": ["The onsets share the error of HSE06's gap. In our tests on 35 oxides of early transition metals to which it gave over 4 eV, HSE06's gap was always wider than the measured one, mostly an edge of absorption, by 1.0 eV on average.", "The remaining notes are on the crystal's structure and ground state.", "In a wide-gap oxide of Ti, V, Nb, Ta, Mo or W, the gap in r²SCAN is typically 0 to 15% below the measured edge of absorption, by our tests."], "structure": {"cell": {"a": 6.903, "b": 7.972, "c": 9.46, "beta": 103.97}, "sites": [["Ti", "4a", 0, 0, 0], ["As", "8f", 0.1945, 0.3665, 0.1988], ["O", "4e", 0, 0.4716, 0.25], ["O", "8f", 0.1061, 0.1817, 0.13], ["O", "8f", 0.1296, 0.1607, 0.6466], ["O", "8f", 0.2407, 0.0084, 0.9227]], "relaxed_in": "r²SCAN", "starting_structure": "a measured one from the Crystallography Open Database"}, "values": {"refractive_index_at_long_wavelengths": 1.92, "electronic_permittivity": 3.68, "refractive_index_at_589_nm": 1.96, "refractive_index_at_589_nm_by_polarisation": {"at 6° from a": 1.92, "along b": 1.96, "nearly perpendicular to the ab plane": 2.01}, "birefringence_at_long_wavelengths": 0.078, "birefringence_at_589_nm": 0.089, "abbe_number": 27, "onset_of_direct_absorption_at_1_per_μm_eV": 4.89, "onset_above_band_gap_eV": 0.31, "onset_of_direct_absorption_at_10_per_μm_eV": 5.1, "direct_absorption_at_589_nm_per_μm": 0, "efficiency_of_an_ideal_solar_cell_0.5_μm_thick_by_direct_absorption_percent": 0.0}, "ground_state": {"method": "r²SCAN", "program": "dft", "energy_above_hull_meV_per_atom": 0, "magnetic_order": "none"}, "notes_on_the_results": {"notes": ["Every transition is moved up by 1.33 eV, which makes the least direct gap 4.81 eV, as in HSE06. The band gap in HSE06 is 4.58 eV, and without phonons nothing is absorbed between the two.", "The transition across r²SCAN's least direct gap, at Γ, is forbidden or nearly so: its Kane energy 2|p|²/m is under 0.01 eV. The first transition at that point whose mean Kane energy is 1 eV or more lies 0.84 eV higher.", "Some polarisation reaches 1 per μm at 4.88 eV, and at 4.97 eV all of them do, a spread of 0.09 eV.", "Up to 12 eV, the mean ε₂, smoothed, has peaks of 5.9 at 5.7 eV, 3.5 at 7.3 eV and 2.6 at 9.2 eV."]}, "run_times": {"this_property": ["HSE06 single point with band energies (20 atoms, 30 k-points, bands at 3 k-points): 2.8 min on 16 vCPUs (Intel Xeon).", "r²SCAN single point with independent-particle optics, 2 runs (20 atoms, 72 k-points): 26 s (1 k-point for the optics, 41 empty bands) and 8.0 min (67 empty bands) on 4 vCPUs (Intel Xeon).", "Together these used 79 vCPU-minutes."]}}